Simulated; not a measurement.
{"material": "GaN with Sr on 8.33% of the cation sites and Ge on 8.33% of the cation sites, stress-free", "series": ["GaN with 4 X on cation sites and 4 Ge on cation sites, in a cell of 48 formula units, stress-free: the element X changes", "GaN with 4 Sr on cation sites and 4 X on cation sites, in a cell of 48 formula units, stress-free: the element X changes", "GaN with n Sr on cation sites and n Ge on cation sites, in a cell of 48 formula units, stress-free: the number n changes"], "method": "Plane-wave PAW DFT in our DFT code, with static nuclei, in a neutral periodic cell of 48 formula units, Ga40Sr4Ge4N48. Structures were searched with the learned potential PET-MAD, which also proposed the steps, and relaxed on r²SCAN+rVV10's forces at the k-point (¼, ¼, ¼). Values in r²SCAN, PBEsol and LDA are each relaxed again in that functional, on its own lattice, and HSE06's are single points on the r²SCAN+rVV10 structures. Energies, gaps and charges are taken on four k-points that include Γ, after a search for lower electronic states, which also tries spin in the main method, and in the others if the gap is narrow. A gap is between the last filled and the first empty level there, a defect's included. The smooth cutoff is centred at 570 eV, or 510 eV in HSE06. The cell's size and c/a are free, and it keeps its hexagonal shape. The cations are in one fixed quasi-random arrangement. Coordinations are Hoppe's effective ones, with their weighted bond lengths. The dopants' and vacancies' sites aren't searched again in the reversed state, so it can differ in energy. Uniform reversal is a climbing elastic band on which the columns of atoms along c are held in step. The atoms are otherwise free. A barrier is its top over the starting state. That top wasn't tested for a second unstable direction, so a lower way may lie beside it. The polarisation is half the charge that a reversal moves along c, by Berry phases. Those phases, and the images' and the reversed state's energies, are at (¼, ¼, ¼). The steepest slope is the field along c at which the band's own path would run downhill throughout. Nothing is relaxed in a field, so it only estimates the intrinsic coercive field. Real films switch by nuclei and moving walls, at lower fields. The free path holds no atoms, and its barrier depends on the cell's size. It was searched with PET-MAD, on which its way between the saddles rests. The other methods have only the saddle that is highest in the main one.", "known_errors": ["The checks against measurements give mean differences, for r²SCAN+rVV10 unless another method is named. Our marks were set beforehand. A value's is in brackets, and changes between compositions or stresses have to be within 50% of their size, with 80% going the right way.", "The polarisation, against the remanent one of AlScN, AlBN, AlYN, AlGdN, GaScN and ZnMgO films: 7% off on 15 values (mark 10%); the changes are 37% off; 6 of 6 go the right way. This met our marks.", "The steepest slope of a uniform reversal's energy against its polarisation, in stress-free cells, against alloy films' coercive fields: 4.0 times as large on 9 values (mark 50%). This missed our marks. In clamped AlScN it's 6 times. Films switch by nuclei and moving walls.", "That slope's relative changes, against those of coercive fields: the changes are 39% off; 12 of 14 go the right way. This met our marks.", "Barriers have no measured values. Other dopants weren't checked, nor the effects of vacancies.", "VASP's r²SCAN+rVV10 differs by 1% on 6 barriers (of 228 meV per formula unit on average).", "In undoped crystals, on 24 barriers (of 409 meV per formula unit on average), the differences from the RPA are 3% for r²SCAN+rVV10, 4% for r²SCAN, 8% for PBEsol, 4% for LDA and 2% for HSE06.", "The free path is searched twice, the second time harder, and the lower sound one is kept. ", "Our DFT code warns that the Berry phases' mesh is coarse, but 2×2×4 k-points changed 7 polarisations by 0.2% at most.", "Another quasi-random arrangement of the dopants changed 12 uniform barriers by 4% on average, and 19 meV per formula unit at most."], "starting_state": {"r²SCAN+rVV10": {"a_A": 3.233, "c_A": 5.266, "c_over_a": 1.629, "mean_u": 0.377, "least_and_most_buckling_of_a_column_A": [0.43, 0.75], "volume_per_cation_site_A3": 23.84, "by_element": {"Ga": {"coordination": 3.9, "bond_A": 1.95, "bader_charge_e": 1.65}, "Sr": {"coordination": 4.0, "bond_A": 2.367, "bader_charge_e": 1.44}, "Ge": {"coordination": 3.9, "bond_A": 1.897, "bader_charge_e": 2.04}, "N": {"coordination": 3.7, "bond_A": 1.947, "bader_charge_e": -1.66}}}, "gap_eV": {"r²SCAN+rVV10": 1.48, "HSE06": 2.4}}, "uniform_reversal": {"by the layered hexagonal structure": {"motion": "Each buckled layer flattens, and buckles the other way.", "barrier_meV_per_formula_unit": {"r²SCAN+rVV10": 455.2, "r²SCAN": 462.3, "PBEsol": 422.3, "LDA": 437.7, "HSE06": 461.4}, "polarisation_uC_per_cm2": {"r²SCAN+rVV10": 129.7, "r²SCAN": 129.1, "PBEsol": 129.2, "LDA": 131.8}, "steepest_slope_as_a_field_there_and_back_MV_per_cm": {"r²SCAN+rVV10": [44.2, 44.9], "r²SCAN": [44.3, 44.9], "PBEsol": [42.3, 42.6], "LDA": [44.1, 44.2]}, "reversed_state's_energy_meV_per_formula_unit": {"r²SCAN+rVV10": 3.2, "r²SCAN": 3.2, "PBEsol": 3.5, "LDA": 3.7}, "r²SCAN+rVV10": {"anions'_mean_travel_against_the_cations_A": 1.297, "effective_charge_of_an_anion_over_that_travel_e": -2.98, "images": {"charge_switched_uC_per_cm2": [0.0, 4.5, 13.7, 29.8, 55.7, 90.3, 129.8, 170.6, 205.0, 230.3, 245.9, 254.8, 259.4], "energy_meV_per_formula_unit": [0.0, 20.2, 80.5, 176.6, 299.4, 410.9, 455.8, 408.6, 297.6, 178.1, 83.5, 23.6, 3.2], "largest_force_left_eV_per_A": 0.03}}, "top": {"r²SCAN+rVV10": {"a_A": 3.393, "c_A": 4.673, "c_over_a": 1.377, "mean_u": 0.5006, "least_and_most_buckling_of_a_column_A": [-0.01, 0.01], "volume_per_cation_site_A3": 23.3, "by_element": {"Ga": {"coordination": 3.7, "bond_A": 1.965, "bader_charge_e": 1.67}, "Sr": {"coordination": 4.7, "bond_A": 2.354, "bader_charge_e": 1.41}, "Ge": {"coordination": 4.6, "bond_A": 1.961, "bader_charge_e": 2.08}, "N": {"coordination": 3.5, "bond_A": 1.968, "bader_charge_e": -1.68}}}, "gap_eV": {"r²SCAN+rVV10": 1.33, "HSE06": 2.11}}}}, "lowest_free_path_found": {"search": "PET-MAD relaxed 10 paths, towards 1 reversed state. The one that was kept, by its r²SCAN+rVV10 top, began as the route by the layered hexagonal structure, taken by single columns. It has 23 high summits in PET-MAD, of which r²SCAN+rVV10 refined 1.", "barrier_meV_per_formula_unit": {"r²SCAN+rVV10": 89.2, "r²SCAN": 84.0, "PBEsol": 83.6, "LDA": 89.5, "HSE06": 81.1}, "r²SCAN+rVV10": {"barrier_eV_per_cell": 4.28, "barrier_over_the_lowest_uniform_one": 0.2, "columns_at_the_top": {"under a fifth of the way": 13, "on their way": 1, "over four fifths of the way": 10}}, "top": {"r²SCAN+rVV10": {"a_A": 3.247, "c_A": 5.331, "c_over_a": 1.642, "mean_u": 0.4792, "least_and_most_buckling_of_a_column_A": [-0.76, 0.78], "volume_per_cation_site_A3": 24.33, "by_element": {"Ga": {"coordination": 3.9, "bond_A": 1.947, "bader_charge_e": 1.65}, "Sr": {"coordination": 4.1, "bond_A": 2.39, "bader_charge_e": 1.45}, "Ge": {"coordination": 3.9, "bond_A": 1.893, "bader_charge_e": 2.05}, "N": {"coordination": 3.6, "bond_A": 1.943, "bader_charge_e": -1.67}}}, "gap_eV": {"r²SCAN+rVV10": 1.45, "HSE06": 2.38}}}, "changes": {"from": "GaN, stress-free", "the barrier to uniform reversal by the layered hexagonal structure, in meV per formula unit": {"r²SCAN+rVV10": -35.0, "r²SCAN": -33.1, "PBEsol": -45.8, "LDA": -49.3, "HSE06": -28.3, "methods_agree_on_the_sign": "yes"}, "the barrier on the lowest free path found, in meV per formula unit": {"r²SCAN+rVV10": -37.0, "r²SCAN": -36.0, "PBEsol": -34.9, "LDA": -37.1, "HSE06": -35.3, "methods_agree_on_the_sign": "yes"}, "the polarisation that reverses by the layered hexagonal structure, in μC/cm²": {"r²SCAN+rVV10": -4.5, "r²SCAN": -4.4, "PBEsol": -4.5, "LDA": -4.8, "methods_agree_on_the_sign": "yes"}}, "r²SCAN+rVV10_structure_at_the_top_by_the_layered_hexagonal_structure": {"cell_A": [[10.179, 0.0, 0.0], [0.0, 11.754, 0.0], [0.0, 0.0, 9.345]], "fractional_positions": {"Ga": "0.0033 0.0000 0.9781; 0.1642 0.2469 0.9728; 0.9980 0.1690 0.2172; 0.1626 0.4139 0.2182; 0.9939 0.0006 0.4594; 0.1600 0.2543 0.4652; 0.9945 0.1674 0.7202; 0.1541 0.4051 0.7153; 0.0047 0.4998 0.9699; 0.1614 0.7531 0.9714; 0.0013 0.6629 0.2190; 0.1649 0.9172 0.2219; 0.9960 0.5004 0.4673; 0.1561 0.7467 0.4713; 0.9965 0.6649 0.7202; 0.1548 0.9213 0.7186; 0.3273 0.9950 0.9767; 0.4945 0.2542 0.9759; 0.3301 0.1697 0.2172; 0.4981 0.4189 0.2181; 0.4992 0.2543 0.4625; 0.3283 0.1602 0.7246; 0.3266 0.4966 0.9587; 0.5015 0.7430 0.9759; 0.5001 0.9153 0.2206; 0.5122 0.7431 0.4653; 0.5090 0.9195 0.7175; 0.8353 0.2575 0.9691; 0.6653 0.1734 0.2200; 0.6739 0.9985 0.4616; 0.8318 0.2506 0.4665; 0.6691 0.1643 0.7158; 0.8402 0.4192 0.7213; 0.6711 0.5028 0.9669; 0.8433 0.7463 0.9742; 0.8339 0.9185 0.2155; 0.6718 0.5019 0.4734; 0.8382 0.7532 0.4621; 0.6872 0.6769 0.7212; 0.8403 0.9171 0.7197", "Sr": "0.3351 0.0020 0.4701; 0.5084 0.4097 0.7202; 0.3350 0.6767 0.7210; 0.6642 0.0043 0.9696", "Ge": "0.3313 0.6603 0.2198; 0.3252 0.4966 0.4742; 0.8357 0.4175 0.2168; 0.6723 0.6620 0.2189", "N": "0.9971 0.0050 0.2194; 0.1625 0.2502 0.2077; 0.9985 0.1683 0.4663; 0.1580 0.4186 0.4530; 0.9969 0.0070 0.7184; 0.1593 0.2443 0.7303; 0.9934 0.1673 0.9716; 0.1669 0.4157 0.9780; 0.9948 0.4966 0.2188; 0.1715 0.7430 0.2138; 0.9970 0.6611 0.4595; 0.1399 0.9027 0.4532; 0.0007 0.4988 0.7192; 0.1372 0.7643 0.7296; 0.0026 0.6606 0.9800; 0.1623 0.9161 0.9882; 0.3315 0.0042 0.2071; 0.4958 0.2535 0.2205; 0.3279 0.1983 0.4713; 0.5027 0.4262 0.4510; 0.3298 0.9904 0.7402; 0.4987 0.2173 0.7190; 0.3317 0.1669 0.9718; 0.4939 0.4255 0.9898; 0.3271 0.5002 0.2473; 0.5009 0.7314 0.2212; 0.3316 0.6647 0.4496; 0.5267 0.8987 0.4466; 0.3039 0.4856 0.6862; 0.5374 0.7618 0.7224; 0.3302 0.6579 0.9940; 0.4748 0.8973 0.9922; 0.6703 0.0051 0.2323; 0.8356 0.2590 0.2265; 0.6656 0.1708 0.4562; 0.8322 0.4177 0.4525; 0.6757 0.0011 0.6981; 0.8311 0.2562 0.7107; 0.6673 0.2011 0.9783; 0.8396 0.4211 0.9860; 0.6751 0.4987 0.2107; 0.8326 0.7474 0.2249; 0.6760 0.6614 0.4428; 0.8363 0.9155 0.4624; 0.6986 0.5196 0.7305; 0.8436 0.7544 0.7122; 0.6733 0.6677 0.9976; 0.8578 0.9025 0.9733"}}, "run_times": ["one route's r²SCAN+rVV10 relaxations and elastic bands in our DFT code, with starts and steps from PET-MAD (96 atoms): 563 s on 8 vCPUs (AMD EPYC 9755).", "a search for paths with PET-MAD, and its r²SCAN+rVV10 saddles in our DFT code, 2 runs (96 atoms): 3,269 to 5,223 s each on 16 vCPUs (Intel Xeon 6975P-C, Intel Xeon Platinum 8488C).", "r²SCAN+rVV10 single points in our DFT code, with a search for lower electronic states and Bader charges (96 atoms): 796 s on 8 vCPUs (AMD EPYC 9755).", "the phases, bands and saddle relaxed again in r²SCAN, in our DFT code, with steps from PET-MAD (96 atoms): 953 s on 8 vCPUs (AMD EPYC 9755).", "r²SCAN single points in our DFT code, with a search for lower electronic states (96 atoms): 148 s on 8 vCPUs (AMD EPYC 9755).", "the phases, bands and saddle relaxed again in PBEsol, in our DFT code, with steps from PET-MAD (96 atoms): 456 s on 8 vCPUs (AMD EPYC 9755).", "PBEsol single points in our DFT code, with a search for lower electronic states (96 atoms): 111 s on 8 vCPUs (AMD EPYC 9755).", "the phases, bands and saddle relaxed again in LDA, in our DFT code, with steps from PET-MAD (96 atoms): 692 s on 8 vCPUs (AMD EPYC 9755).", "LDA single points in our DFT code, with a search for lower electronic states (96 atoms): 93 s on 8 vCPUs (AMD EPYC 9755).", "HSE06 single points in our DFT code, with a search for lower electronic states (96 atoms): 73 s on one H100.", "r²SCAN+rVV10 single points in our DFT code, with a search for lower electronic states and Berry phases (96 atoms): 320 s on 8 vCPUs (AMD EPYC 9755).", "r²SCAN single points in our DFT code, with a search for lower electronic states and Berry phases (96 atoms): 198 s on 8 vCPUs (AMD EPYC 9755).", "PBEsol single points in our DFT code, with a search for lower electronic states and Berry phases (96 atoms): 201 s on 8 vCPUs (AMD EPYC 9755).", "LDA single points in our DFT code, with a search for lower electronic states and Berry phases (96 atoms): 187 s on 8 vCPUs (AMD EPYC 9755)."]}